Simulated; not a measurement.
{"formula": "YNi4Zn8", "space_group": "I4/mmm", "property": "optical response and colour of a metal", "method": {"name": "r²SCAN", "program": "dft", "known_error": "In our tests on 21 metals, its reflectance near 633 nm missed the measured one by 4 percentage points in the median, but by 19 to 28 in copper, TiN and AuAl₂, and in an earlier test by 38 in VN."}, "notes": ["The spectrum is that of independent particles, without local fields or spin–orbit coupling. The free electrons' damping isn't calculated, but taken as 0.1 eV. The transitions between bands are smeared by 0.1 eV, and their lifetimes, which would smooth peaks and dips, are left out.", "A reflectance is a flat surface's at normal incidence, and the colour is that of its mirror reflection in daylight. They and ε are means over polarisations. The film is free-standing and has that mean ε, and the sunlight is AM1.5G. The sphere is far smaller than the wavelength, and a value for a range is a mean over photon energy.", "The lowest plasmon is taken as the first energy at which ε₁ rises through zero with an ε₂ under 2, or under 5 if that zero is sharp. The strongest peak of energy loss can lie far higher. Over 8 eV ε₁ often grazes zero, so the plasmon can be many eV wide, and another zero could have counted. Its energy hasn't been tested against measurement."], "values": {"unscreened_plasma_energy_of_free_electrons_eV": 5.15, "least_unscreened_plasma_energy_over_polarisations_eV": 4.13, "polarisation_of_plasmon_and_onset": "across c", "lowest_plasmon_eV": 13.46, "interband_onset_eV": null, "reflectance_percent": {"450 nm": 55, "550 nm": 57, "633 nm": 55, "650 nm": 55}, "permittivity_at_633_nm": {"ε1": -2.4, "ε2": 17}, "interband_ε2": {"0.5 eV": 72, "0.75 eV": 37, "1 eV": 27, "1.25 eV": 18, "1.5 eV": 15, "2 eV": 17, "3 eV": 15, "5 eV": 6.4}, "plasmonic_quality_−ε1/ε2_at_633_nm": 0.14, "colour_CIELAB": {"L*": 80, "a*": -1, "b*": 1, "C*": 2}, "sunlight_absorbed_by_an_opaque_piece_percent": 35, "daylight_through_a_10_nm_film_percent": 25, "width_of_hyperbolic_range_eV": 0.0, "absorption_of_a_small_sphere_in_water_um2_per_um3": {"400 to 700 nm": 16, "700 to 1350 nm": 5.3}, "mean_interband_ε2_from_800_to_2500_nm": 30}, "structure": {"cell": {"a": 8.459, "c": 4.984}, "sites": [["Y", "2a", 0, 0, 0], ["Ni", "8f", 0.25, 0.25, 0.25], ["Zn", "8i", 0.3435, 0, 0], ["Zn", "8j", 0.2758, 0.5, 0]], "relaxed_in": "r²SCAN", "starting_structure": "a calculated one from the Open Quantum Materials Database"}, "ground_state": {"method": "r²SCAN", "program": "dft", "energy_above_hull_meV_per_atom": 15, "magnetic_order": "none"}, "notes_on_the_results": {"notes": ["The free electrons' plasma energy is 5.15 eV (5.6 across c and 4.1 along c). The plasmon is given for light polarised across c, where the crystal conducts best. With the transitions between bands, the lowest plasmon lies at 13.46 eV, where that polarisation's ε₁ rises through zero and ε₂, with the free electrons' part, is 0.98.", "For light polarised across c, the ε₂ of the transitions between bands is already over 1 at 0.3 eV, the lowest energy that is looked at, so no onset is given. A clear window, in which it stays under 1 just above the plasmon, is looked for only where the plasmon lies under 5 eV.", "At 633 nm, by axis, ε is −5.9 + 17i across c and 4.8 + 17i along c. Depending on the polarisation, it reflects 59% across c and 47% along c, a contrast of 12 points.", "The absorption of a small sphere of it in water has no strong, clear peak between 0.5 and 5 eV, but rises to 80 μm² per μm³ by 5 eV. The sphere's plasmon needs ε₁ near −3.5 and a small ε₂.", "From 1.52 eV to 2.71 eV, ε₁ is negative for one polarisation and positive for another. But to count as hyperbolic it has to be larger in size than ε₂ in both, and no such range is 0.05 eV wide. Within that stretch it comes nearest at 2.08 eV, where ε is −6.9 + 17i across c and 6.8 + 18i along c."]}, "run_times": {"this_property": ["r²SCAN single point with independent-particle optics (13 atoms, 320 k-points, 80-point k-mesh for the optics, 173 bands, k·p interpolation between the k-points): 99 s on 4 vCPUs (AMD EPYC)."]}}